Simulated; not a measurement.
{"step": "Si–Si + a free H atom → Si• + H–Si, or a bridge of H", "site": "a vacancy of O", "place": "5.0 Å into the amorphous SiO₂ from interface 1, orthorhombic Hf₀.₅Zr₀.₅O₂(100) under amorphous SiO₂", "stack": "orthorhombic Hf₀.₅Zr₀.₅O₂(100) on amorphous SiO₂", "series": ["the reactions of one O vacancy (at O149, a vacancy of O) in a stack of orthorhombic Hf₀.₅Zr₀.₅O₂(100) on amorphous SiO₂, by the reagent", "the step Si–Si + a free H atom → Si• + H–Si, or a bridge of H, at the O vacancy of amorphous SiO₂ in a stack of orthorhombic Hf₀.₅Zr₀.₅O₂(100) on amorphous SiO₂, by its depth at interface 1, orthorhombic Hf₀.₅Zr₀.₅O₂(100) under amorphous SiO₂", "Si–Si + a free H atom → Si• + H–Si, or a bridge of H, at the vacancy that O149 leaves in a stack of orthorhombic HfO₂(100) on amorphous SiO₂, and in stacks of the same bonding, by the share of Zr among Hf and Zr"], "model": "The clean cell has 261 atoms and is 11.3 × 11.3 Å in the plane. It repeats 13 Å of orthorhombic Hf₀.₅Zr₀.₅O₂ and 13 Å of amorphous SiO₂, with no vacuum. The periodic stack has 13 Å of orthorhombic Hf₀.₅Zr₀.₅O₂(100), at its own lattice, and 13 Å of amorphous SiO₂, with two abrupt interfaces and no hydrogen. The crystal's longest axis is normal to the interfaces, so it is polarised along them, and not across them. The glass was melted and quenched between the crystal's faces, with springs to keep the crystal whole, on the learned potential NEP89, and then annealed on the learned potential PET-MAD, while a restraint kept the layers from polarising along the normal. This one was chosen from 8 that r²SCAN relaxed, by their energies, gaps, built-in fields and odd coordinations. It was made with Hf, of which Zr then replaced half, in an ordered pattern. r²SCAN aged it by keeping whichever of 252 local disturbances lowered it, and relaxed its atoms and its period. It is one model of many possible local structures.", "method": "Plane-wave PAW DFT in our DFT code, with waves that fade out about a cutoff of 510 eV and end at 561, the one k-point (¼, ¼, ¼) and 0.01 eV of Gaussian smearing. A model of springs sketched routes for this step, with its possible partners and the sides from which they meet. A learned potential followed those, and proposed 2 routes. The meta-GGA r²SCAN took a single point at each one's top, and relaxed the ends of each, with all atoms free in a fixed lattice. It ran a climbing-image nudged elastic band of five inner images on 1 of them. The screened hybrid HSE06 then relaxed that route's ends and band again. The values in the double range-separated hybrid HISS and the long-range corrected hybrid LC-ωPBE are single points on HSE06's structures. The values in r²SCAN+rVV10 and the GGA RPBE are single points on r²SCAN's structures. The periodic images of each stage's fitted dipole are removed by this study's own model of layered dielectrics. Every functional's start, top and end were solved with a search for lower electronic states. This is one step at one site of one model, and another mechanism can be lower. The energies have no vibrations, tunnelling or temperature.", "known_errors": "Against 10 measured activation energies of H₂'s reaction with dangling bonds and of the H's loss, with zero-point terms, HSE06 was 0.35 eV off on average (16% of their size). That missed our marks, but beat predicting no change between like cases. The others' mean misses were: HISS 0.36 eV (17%), r²SCAN 0.39 eV (18%). At the Si and Ge of a channel, its barriers counted from H₂ in the gas were on average 0.33 eV too low (21%), and its energies to free an H atom 0.48 eV too high (18%). Some of the measured barriers count from H₂ dissolved in the oxide, which could move that first error by 0.1 eV (6%) either way. Those are all in Si, SiGe, SiC or SiO₂, and no other material's, passivant's or step's energy was checked. In 162 cases drawn at random, a wider search from another seed found a top over 0.1 eV lower in r²SCAN for 11, by up to 1.05 eV (65% of its barrier). In 124 cases, VASP's r²SCAN barrier on the same structures differed by 0.01 eV on average (0.9%). A site alone was relaxed once from the clean stack's structure, with no search for lower forms. ", "notes": ["In HSE06 and r²SCAN an atom over 5 Å away moves by over 0.4 Å between the ends, so the energies may include a change in the stack itself.", "In r²SCAN the start lies under 0.03 eV below the top, and so is hardly a minimum."], "conventions": "The reaction energy is the end's less the start's. Each is this route's own local minimum, with the reactants or the products side by side, and their lowest form can lie well under it. Atoms keep their numbers in the clean stack, but for added ones and the site's own H, which follow those, and z runs across the layers. Each near atom is given in one periodic image, so a bond may cross the cell's edge. An IAO charge is an atom's charge in our DFT code's intrinsic atomic orbitals.", "bonds_in_HSE06": {"broken": ["Si182–Si185"], "formed": ["Si182–H262"]}, "barrier_eV": {"HSE06": 0.05, "HISS": 0.05, "LC-ωPBE": 0.05, "r²SCAN": 0.0, "r²SCAN+rVV10": 0.0, "RPBE": 0.02}, "reverse_barrier_eV": {"HSE06": 1.41, "HISS": 1.41, "LC-ωPBE": 1.41, "r²SCAN": 1.54, "r²SCAN+rVV10": 1.53, "RPBE": 1.52}, "reaction_energy_eV": {"HSE06": -1.36, "HISS": -1.36, "LC-ωPBE": -1.35, "r²SCAN": -1.53, "r²SCAN+rVV10": -1.53, "RPBE": -1.49}, "eV over the neutral site alone and a free H atom": {"start": {"HSE06": 0.03, "HISS": 0.03, "LC-ωPBE": 0.05, "r²SCAN": -0.07, "r²SCAN+rVV10": -0.15, "RPBE": 0.14}, "top": {"HSE06": 0.08, "HISS": 0.08, "LC-ωPBE": 0.1, "r²SCAN": -0.07, "r²SCAN+rVV10": -0.14, "RPBE": 0.16}, "end": {"HSE06": -1.33, "HISS": -1.33, "LC-ωPBE": -1.31, "r²SCAN": -1.6, "r²SCAN+rVV10": -1.68, "RPBE": -1.35}}, "agreement_of_the_functionals": {"spread_of_the_barrier": "0.05 eV, where HSE06's barrier is 0.05 eV", "all_give_the_reaction_energy_one_sign": true}, "paths": {"HSE06": {"distance_along_it_angstrom": [0.0, 0.54, 1.8, 2.7, 3.62, 4.55, 5.37], "uncorrected_energy_eV": [0.0, 0.01, 0.05, -0.55, -1.14, -1.33, -1.36], "lengths_angstrom": {"Si182–Si185": [2.38, 2.39, 2.39, 2.54, 3.01, 3.23, 3.37], "Si182–H262": [4.22, 3.68, 2.62, 1.63, 1.48, 1.47, 1.47]}}, "r²SCAN": {"distance_along_it_angstrom": [0.0, 0.62, 1.68, 2.4, 3.27, 4.17, 5.09], "uncorrected_energy_eV": [0.0, 0.0, -0.14, -0.92, -1.36, -1.49, -1.53], "lengths_angstrom": {"Si182–Si185": [2.39, 2.39, 2.43, 2.7, 3.09, 3.27, 3.43], "Si182–H262": [3.7, 3.22, 2.17, 1.53, 1.48, 1.47, 1.47]}}}, "hydrogen's_vibrations_in_r²SCAN": {"moving_atoms_with_all_others_held": ["H262"], "harmonic_modes_per_cm": {"start": [95, 120, 304], "top": ["80i", 141, 362], "end": [785, 853, 2247]}, "zero_point_energy_to_add_eV": {"barrier": {"H": -0.001, "D": -0.001}, "reverse_barrier": {"H": -0.21, "D": -0.148}, "reaction_energy": {"H": 0.209, "D": 0.148}}}, "rates": {"about": "Estimates as (kT/h) exp(−barrier/kT), with any zero-point term above, and with no entropy or tunnelling. They are for atoms that already lie as at that end, so the supply of a reactant isn't in them. A barrier under 0.15 eV has none, nor has a path with no top between its ends, or an end that is held or that lies over a dip. The isotope ratio is from the harmonic partition functions of the modes above. An error of 0.1 eV is a factor of 18 at 125 °C, and of 6 at 400 °C.", "reverse at 125 °C": {"log10_per_second": {"HSE06": -2.3, "HISS": -2.3, "LC-ωPBE": -2.3, "r²SCAN": -3.9, "r²SCAN+rVV10": -3.8, "RPBE": -3.7}, "spread_in_decades": 1.6, "rate_over_that_with_D_for_every_moving_H": 4.4}, "reverse at 400 °C": {"log10_per_second": {"HSE06": 4.2, "HISS": 4.2, "LC-ωPBE": 4.2, "r²SCAN": 3.2, "r²SCAN+rVV10": 3.3, "RPBE": 3.3}, "spread_in_decades": 1.0, "rate_over_that_with_D_for_every_moving_H": 2.3}}, "electrons_in_HSE06": {"gap of orthorhombic Hf₀.₅Zr₀.₅O₂, eV": 5.57, "start": {"iao_charges": {"H262": 0.01, "Si182": 1.38, "Si185": 1.39}, "hirshfeld_spins": {"H262": 0.86}, "localised orbitals over the valence edge of orthorhombic Hf₀.₅Zr₀.₅O₂": [{"eV": 0.71, "spin": "down", "filling": 1.0, "largest_shares": {"Si182": 0.25, "Si185": 0.24, "O209": 0.11, "O210": 0.09}}, {"eV": 0.72, "spin": "up", "filling": 1.0, "largest_shares": {"Si182": 0.25, "Si185": 0.23, "O209": 0.11, "O210": 0.09}}]}, "top": {"iao_charges": {"H262": 0.01, "Si182": 1.36, "Si185": 1.39}, "hirshfeld_spins": {"H262": 0.74}, "localised orbitals over the valence edge of orthorhombic Hf₀.₅Zr₀.₅O₂": [{"eV": 0.66, "spin": "down", "filling": 1.0, "largest_shares": {"Si182": 0.23, "Si185": 0.21, "O209": 0.1, "O210": 0.08}}, {"eV": 1.18, "spin": "up", "filling": 1.0, "largest_shares": {"H262": 0.29, "Si185": 0.19, "Si182": 0.19, "O209": 0.08}}, {"eV": 5.9, "spin": "down", "filling": 0.0, "largest_shares": {"H262": 0.63}}]}, "end": {"iao_charges": {"H262": -0.18, "Si182": 1.55, "Si185": 1.38}, "hirshfeld_spins": {"Si185": 0.56}, "localised orbitals over the valence edge of orthorhombic Hf₀.₅Zr₀.₅O₂": [{"eV": 3.07, "spin": "up", "filling": 1.0, "largest_shares": {"Si185": 0.49, "H262": 0.12, "O209": 0.09, "O194": 0.09}}]}}, "ends_in_HSE06": {"start": [{"atom": "H262", "bonds_angstrom": {}}, {"atom": "Si182", "bonds_angstrom": {"O211": 1.602, "O148": 1.612, "O210": 1.63, "Si185": 2.384}, "bond_angles_degrees": [92.3, 104.7, 107.1, 107.7, 114.7, 126.8]}, {"atom": "Si185", "bonds_angstrom": {"O224": 1.61, "O209": 1.638, "O194": 1.647, "Si182": 2.384}, "bond_angles_degrees": [92.5, 105.3, 109.5, 110.2, 110.9, 125.4]}], "end": [{"atom": "H262", "bonds_angstrom": {"Si182": 1.469}}, {"atom": "Si182", "bonds_angstrom": {"H262": 1.469, "O211": 1.603, "O210": 1.609, "O148": 1.624}, "bond_angles_degrees": [104.9, 106.9, 109.0, 111.0, 111.6, 113.3]}, {"atom": "Si185", "bonds_angstrom": {"O224": 1.61, "O209": 1.634, "O194": 1.647}, "bond_angles_degrees": [106.5, 110.1, 113.4]}]}, "near_atoms_in_HSE06_angstrom": {"start": {"H262": [0.77, -0.28, 1.55], "Si182": [-0.41, -0.84, -2.46], "O224": [2.2, 1.02, -0.91], "O217": [-1.92, 1.9, 0.12], "O148": [-0.81, -2.07, -1.49], "Si185": [1.52, 0.55, -2.29], "O221": [-1.31, -2.36, 0.98], "O140": [-2.32, -0.02, 1.82], "Si173": [-0.81, -3.14, -0.31], "O226": [-0.68, 2.37, -2.17], "O211": [-1.76, -0.08, -2.86], "O146": [2.04, 2.29, 1.39], "Si184": [-2.15, -1.59, 2.08], "Si155": [-1.99, 2.65, -1.3], "Si156": [2.89, 2.12, 0.03], "O228": [0.66, -3.68, -0.02], "O209": [2.47, -0.55, -3.03], "O206": [-3.77, -0.44, -1.25], "O194": [1.42, 1.82, -3.34], "O258": [-1.29, -1.72, 3.45], "O210": [0.15, -1.56, -3.82], "Si172": [-3.25, 0.4, -2.53], "O234": [2.93, -2.82, 0.79], "Si181": [0.03, 2.59, -3.61], "O245": [3.33, -1.09, 2.79], "Si162": [1.72, -1.41, -4.18], "O213": [-0.73, 1.82, -4.84], "O254": [1.74, -0.48, -5.49]}, "top, those over 0.1 Å from the start": {"H262": [0.0, 0.0, 0.0]}, "end, those over 0.1 Å from the start": {"H262": [-0.06, -0.55, -1.15], "Si182": [-0.74, -1.19, -2.28], "O224": [2.89, 1.37, -1.2], "O217": [-1.86, 1.86, 0.0], "O148": [-1.45, -2.53, -1.7], "Si185": [1.89, 0.92, -2.37], "O221": [-1.45, -2.4, 0.92], "O140": [-2.02, 0.08, 1.85], "Si173": [-0.95, -3.25, -0.34], "O226": [-0.6, 2.33, -2.27], "O211": [-1.82, -0.21, -2.95], "O146": [2.22, 2.41, 1.22], "Si155": [-1.95, 2.58, -1.44], "Si156": [3.27, 2.38, -0.03], "O228": [0.64, -3.22, -0.27], "O209": [2.57, -0.38, -3.09], "O194": [1.61, 2.1, -3.49], "O210": [0.25, -1.6, -3.48], "Si172": [-3.28, 0.34, -2.62], "O234": [2.9, -2.66, 0.81], "Si181": [0.1, 2.66, -3.69], "Si162": [1.72, -1.34, -4.08], "O254": [1.57, -0.52, -5.47]}}, "other_routes_in_r²SCAN": ["Its start had the H atom bonded to the stack, and not free."], "run_times": ["r²SCAN relaxation in our DFT code (261 atoms): 148 s on 16 vCPUs (AMD EPYC).", "r²SCAN single point with a search for lower states in our DFT code, 5 runs (260 to 261 atoms): 239 to 730 s each on 16 vCPUs (AMD EPYC, AMD EPYC 9755, Intel Xeon).", "sketches of the reaction's routes from a model of springs: 4 s on 2 vCPUs (AMD EPYC).", "searches for saddles and their ends with a learned potential, and not DFT (261 atoms): 24 s on one shared H100.", "r²SCAN single point in our DFT code, 2 runs (261 atoms): 243 to 280 s each on 16 vCPUs (Intel Xeon).", "r²SCAN relaxation of a reaction's end in our DFT code, 5 runs (260 to 261 atoms): 260 to 832 s each on 16 vCPUs (Intel Xeon).", "r²SCAN elastic band in our DFT code (261 atoms): 124 s on one H100.", "HSE06 relaxation in our DFT code (261 atoms): 552 s on 16 vCPUs (AMD EPYC).", "HSE06 single point with a search for lower states in our DFT code (261 atoms): 51 s on one H200.", "HSE06 relaxation of a reaction's end in our DFT code, 3 runs (260 to 261 atoms): 23 to 45 s each on one H100.", "HSE06 elastic band in our DFT code (261 atoms): 355 s on one H100.", "HSE06 single point with a search for lower states in our DFT code, 4 runs (260 to 261 atoms): 52 to 60 s each on one H100.", "HISS single point with a search for lower states in our DFT code, 5 runs (260 to 261 atoms): 65 to 123 s each on one H100.", "RPBE single point with a search for lower states in our DFT code, 5 runs (260 to 261 atoms): 141 to 481 s each on 16 vCPUs (AMD EPYC, Intel Xeon).", "r²SCAN+rVV10 single point with a search for lower states in our DFT code, 5 runs (260 to 261 atoms): 298 to 466 s each on 16 vCPUs (AMD EPYC, Intel Xeon).", "LC-ωPBE single point with a search for lower states in our DFT code, 5 runs (260 to 261 atoms): 94 to 164 s each on one H100.", "r²SCAN displacements of hydrogen in our DFT code, 3 runs (261 atoms): 482 to 1,746 s each on 16 vCPUs (AMD EPYC, Intel Xeon)."]}